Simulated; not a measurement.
{"formula": "C2H10N2O8P2Zn2", "space_group": "C2/c", "property": "effective masses", "method": {"name": "r²SCAN+rVV10 without spin–orbit coupling or phonons, as the bare bands' conductivity masses, averaged over each edge's carriers at 300 K", "program": "The DFT code and BoltzTraP2 26.3.1", "known_error": "We have no test on bands as narrow as its holes', whose masses depend strongly on the functional, and whose real carriers often hop as small polarons, while in our tests the electrons' masses of 12 semiconductors were 8% off HSE06's."}, "notes": ["A carrier's mass is the harmonic mean over directions.", "The distance to the next band is the least at one k-point, among the states within 0.1 eV of the edge.", "The remaining notes are on the crystal's structure and ground state.", "The gap in r²SCAN+rVV10 is typically 20 to 30% too narrow, by our tests."], "structure": {"cell": {"a": 14.634, "b": 8.638, "c": 9.962, "beta": 131.78}, "sites": [["N", "8f", 0.1203, 0.208, 0.2845], ["H", "8f", 0.0735, 0.2213, 0.1474], ["H", "8f", 0.1171, 0.3127, 0.33], ["H", "8f", 0.0983, 0.0284, 0.7964], ["H", "8f", 0.1092, 0.0836, 0.455], ["H", "8f", 0.2108, 0.1843, 0.3479], ["Zn", "8f", 0.1421, 0.3965, -0.0011], ["C", "8f", 0.0689, 0.0786, 0.3154], ["P", "8f", 0.1223, 0.3219, 0.6837], ["O", "8f", 0.0121, 0.2637, 0.9369], ["O", "8f", 0.1449, 0.4476, 0.8121], ["O", "8f", 0.142, 0.3884, 0.5601], ["O", "8f", 0.207, 0.1826, 0.7824]], "relaxed_in": "r²SCAN+rVV10", "starting_structure": "a measured one from the Crystallography Open Database"}, "values": {"electron_mass_mₑ": 0.65, "electron_masses_by_direction_mₑ": {"at 19° from a": 0.52, "at 19° from the normal to the ab plane": 0.67, "along b": 0.83}, "electron_density_of_states_mass_mₑ": 0.65, "effective_density_of_conduction_states_at_300_K_per_cm3": 1.3e+19, "conduction_bottom_at": "Γ", "distance_to_the_next_conduction_band_eV": 2.13, "hole_mass_mₑ": 3.7, "hole_masses_by_direction_mₑ": {"at 5° from the normal to the bc plane": 1.4, "at 5° from c": 27, "along b": 29}, "hole_density_of_states_mass_mₑ": 6.7, "effective_density_of_valence_states_at_300_K_per_cm3": 4.3e+20, "valence_top_at": "Γ", "distance_to_the_next_valence_band_eV": 0.02}, "ground_state": {"method": "r²SCAN+rVV10", "program": "dft", "energy_above_hull_meV_per_atom": 47, "magnetic_order": "none"}, "run_times": {"this_property": ["r²SCAN+rVV10 single point with band energies, 5 runs (52 atoms, 24 k-points): from 15 s (bands at 39 k-points) to 56 s (bands at 320 k-points) on 16 vCPUs (AMD EPYC), summing to 3.3 min.", "BoltzTraP2, band interpolation and Boltzmann transport (52 atoms, 9 bands, 537 irreducible k-points): 5 s on 4 vCPUs (AMD EPYC).", "Together these used 53 vCPU-minutes."]}}